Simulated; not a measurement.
{"formula": "C34H26", "space_group": "P-1", "property": "electric field gradients and quadrupole couplings", "method": {"name": "r²SCAN+rVV10", "program": "dft", "known_error": "In our tests on 74 crystals, 83 quadrupole couplings of various elements lay typically 10% from the measured ones, and within 25% four times in five, though small ones can be far off."}, "notes": ["The gradients are for atoms at rest. Vzz is the tensor's principal value of largest size. A coupling is the size of eQVzz/h, for the isotope's tabulated quadrupole moment Q (Stone, IAEA, INDC(NDS)-0833, 2021). A site's number counts its element's sites in the structure's order.", "Our tests had no ²H. Where water or a CH₃, NH₃ or NH₄ group turns, a measured coupling is an average, and can be far smaller."], "caution": "The crystal's structure or ground state is in some doubt; see the notes after the results.", "values": {"sites": {"C1": {"Vzz_1e21_V_per_m2": 2.51, "asymmetry": 0.39}, "C2": {"Vzz_1e21_V_per_m2": 2.64, "asymmetry": 0.35}, "C3": {"Vzz_1e21_V_per_m2": 2.95, "asymmetry": 0.15}, "C4": {"Vzz_1e21_V_per_m2": 3.02, "asymmetry": 0.15}, "C5": {"Vzz_1e21_V_per_m2": 2.53, "asymmetry": 0.24}, "C6": {"Vzz_1e21_V_per_m2": 2.73, "asymmetry": 0.04}, "C7": {"Vzz_1e21_V_per_m2": 2.76, "asymmetry": 0.2}, "C8": {"Vzz_1e21_V_per_m2": 3.02, "asymmetry": 0.12}, "C9": {"Vzz_1e21_V_per_m2": 2.75, "asymmetry": 0.16}, "C10": {"Vzz_1e21_V_per_m2": 2.92, "asymmetry": 0.19}, "C11": {"Vzz_1e21_V_per_m2": 3.0, "asymmetry": 0.07}, "C12": {"Vzz_1e21_V_per_m2": 2.94, "asymmetry": 0.17}, "C13": {"Vzz_1e21_V_per_m2": 2.58, "asymmetry": 0.47}, "C14": {"Vzz_1e21_V_per_m2": 2.86, "asymmetry": 0.23}, "C15": {"Vzz_1e21_V_per_m2": 2.64, "asymmetry": 0.47}, "C16": {"Vzz_1e21_V_per_m2": 2.83, "asymmetry": 0.26}, "C17": {"Vzz_1e21_V_per_m2": 2.67, "asymmetry": 0.2}, "H1": {"Vzz_1e21_V_per_m2": 2.87, "asymmetry": 0.06, "Vzz_axis": "towards a neighbouring C", "isotope": "2H", "quadrupole_coupling_size_MHz": 0.199, "highest_NQR_line_MHz": 0.152}, "H2": {"Vzz_1e21_V_per_m2": 2.92, "asymmetry": 0.06, "Vzz_axis": "towards a neighbouring C", "isotope": "2H", "quadrupole_coupling_size_MHz": 0.202, "highest_NQR_line_MHz": 0.155}, "H3": {"Vzz_1e21_V_per_m2": 2.86, "asymmetry": 0.06, "Vzz_axis": "towards a neighbouring C", "isotope": "2H", "quadrupole_coupling_size_MHz": 0.198, "highest_NQR_line_MHz": 0.151}, "H4": {"Vzz_1e21_V_per_m2": 2.85, "asymmetry": 0.07, "Vzz_axis": "towards a neighbouring C", "isotope": "2H", "quadrupole_coupling_size_MHz": 0.197, "highest_NQR_line_MHz": 0.151}, "H5": {"Vzz_1e21_V_per_m2": 2.84, "asymmetry": 0.07, "Vzz_axis": "towards a neighbouring C", "isotope": "2H", "quadrupole_coupling_size_MHz": 0.196, "highest_NQR_line_MHz": 0.151}, "H6": {"Vzz_1e21_V_per_m2": 2.87, "asymmetry": 0.08, "Vzz_axis": "towards a neighbouring C", "isotope": "2H", "quadrupole_coupling_size_MHz": 0.198, "highest_NQR_line_MHz": 0.153}, "H7": {"Vzz_1e21_V_per_m2": 2.9, "asymmetry": 0.06, "Vzz_axis": "towards a neighbouring C", "isotope": "2H", "quadrupole_coupling_size_MHz": 0.201, "highest_NQR_line_MHz": 0.153}, "H8": {"Vzz_1e21_V_per_m2": 2.86, "asymmetry": 0.07, "Vzz_axis": "towards a neighbouring C", "isotope": "2H", "quadrupole_coupling_size_MHz": 0.198, "highest_NQR_line_MHz": 0.151}, "H9": {"Vzz_1e21_V_per_m2": 2.92, "asymmetry": 0.06, "Vzz_axis": "towards a neighbouring C", "isotope": "2H", "quadrupole_coupling_size_MHz": 0.202, "highest_NQR_line_MHz": 0.155}, "H10": {"Vzz_1e21_V_per_m2": 2.85, "asymmetry": 0.07, "Vzz_axis": "towards a neighbouring C", "isotope": "2H", "quadrupole_coupling_size_MHz": 0.197, "highest_NQR_line_MHz": 0.151}, "H11": {"Vzz_1e21_V_per_m2": 2.87, "asymmetry": 0.06, "Vzz_axis": "towards a neighbouring C", "isotope": "2H", "quadrupole_coupling_size_MHz": 0.199, "highest_NQR_line_MHz": 0.152}, "H12": {"Vzz_1e21_V_per_m2": 2.83, "asymmetry": 0.08, "Vzz_axis": "towards a neighbouring C", "isotope": "2H", "quadrupole_coupling_size_MHz": 0.196, "highest_NQR_line_MHz": 0.151}, "H13": {"Vzz_1e21_V_per_m2": 2.92, "asymmetry": 0.05, "Vzz_axis": "towards a neighbouring C", "isotope": "2H", "quadrupole_coupling_size_MHz": 0.202, "highest_NQR_line_MHz": 0.154}}}, "structure": {"cell": {"a": 6.653, "b": 7.707, "c": 11.236, "alpha": 80.5, "beta": 83.38, "gamma": 82.79}, "sites": [["C", "2i", 0.011, 0.0366, 0.3724], ["C", "2i", 0.0253, 0.0895, 0.2396], ["C", "2i", 0.0574, 0.2182, -0.0091], ["C", "2i", 0.1303, 0.7676, 0.941], ["C", "2i", 0.1424, 0.0638, 0.5629], ["C", "2i", 0.149, 0.0957, 0.4363], ["C", "2i", 0.1466, 0.8311, 0.8177], ["C", "2i", 0.1347, 0.5531, 0.3446], ["C", "2i", 0.2135, 0.0747, 0.1699], ["C", "2i", 0.2293, 0.1392, 0.0465], ["C", "2i", 0.2132, 0.4967, 0.2355], ["C", "2i", 0.2538, 0.6361, 0.4067], ["C", "2i", 0.2717, 0.1489, 0.6259], ["C", "2i", 0.414, 0.5199, 0.1912], ["C", "2i", 0.4336, 0.2336, 0.5758], ["C", "2i", 0.4526, 0.6683, 0.3602], ["C", "2i", 0.4673, 0.3958, 0.7475], ["H", "2i", -0.02, 0.5329, 0.3814], ["H", "2i", 0.0666, 0.2662, 0.8944], ["H", "2i", 0.121, 0.432, 0.1865], ["H", "2i", 0.1919, 0.6819, 0.4911], ["H", "2i", 0.2267, 0.1475, 0.722], ["H", "2i", 0.2589, 0.1787, 0.3854], ["H", "2i", 0.2641, 0.7073, 0.9851], ["H", "2i", 0.2926, 0.8155, 0.7643], ["H", "2i", 0.3102, 0.3823, 0.7821], ["H", "2i", 0.3472, 0.0121, 0.2135], ["H", "2i", 0.376, 0.1273, -0.0068], ["H", "2i", 0.4907, 0.2275, 0.4817], ["H", "2i", 0.4789, 0.4698, 0.1088]], "relaxed_in": "r²SCAN+rVV10", "starting_structure": "a measured one from the Crystallography Open Database"}, "ground_state": {"method": "r²SCAN+rVV10", "program": "dft", "energy_above_hull_meV_per_atom": 163, "magnetic_order": "none"}, "notes_on_the_results": {"notes": ["The remaining notes are on the crystal's structure and ground state.", "Its volume ends 8% smaller than in the measured structure from which it began. The calculation leaves out thermal and zero-point expansion.", "In our tests on crystals of molecules, so narrow a gap in r²SCAN+rVV10 was typically 25 to 40% narrower than HSE06's, which may itself be too narrow."]}, "run_times": {"this_property": ["r²SCAN+rVV10 single point with electric field gradients (60 atoms, 80 k-points): 16 s on 16 vCPUs (AMD EPYC)."]}}